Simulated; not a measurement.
{"formula": "Y4GeTe4", "space_group": "C2/m", "property": "electronic permittivity and Born charges", "method": {"name": "HSE06 perturbation theory, with the ions held, on the structure from r²SCAN+rVV10", "program": "dft", "known_error": "In our tests of HSE06 on 19 crystals without moments, the electronic permittivity was typically 2% from the measured one, and at worst 35% too low."}, "notes": ["HSE06, or a U, can also open a gap in a crystal that is really a metal, and an insulator's response then doesn't apply to it.", "The structure's stability wasn't tested in HSE06."], "caution": "Some of these results are doubtful; see the notes after them.", "structure": {"cell": {"a": 14.326, "b": 4.29, "c": 10.53, "beta": 120.02}, "sites": [["Y", "4i", 0.1922, 0, 0.2917], ["Y", "4i", 0.4102, 0, 0.0944], ["Ge", "2a", 0, 0, 0], ["Te", "4i", 0.1945, 0, 0.7979], ["Te", "4i", 0.3987, 0, 0.5952]], "relaxed_in": "r²SCAN+rVV10", "starting_structure": "a guess, made by putting other elements into another crystal's structure, and relaxing or resizing it with learned potentials"}, "values": {"electronic_permittivity": null, "refractive_index": null, "principal_refractive_indices": null, "birefringence": null, "reflectance_below_the_gap": null, "electronic_polarisability_Å3_per_formula_unit": null, "electronic_permittivity_tensor": null, "born_charges_e": null}, "ground_state": {"method": "r²SCAN+rVV10", "program": "dft", "energy_above_hull_meV_per_atom": 0, "magnetic_order": "none"}, "notes_on_the_results": {"notes": ["Those differ slightly, which adds to the error of any difference between the runs, and can by itself fail a check.", "The numbers that follow are only as calculated, and are too unsure to count as results. The response to a field didn't converge with the k-points of our usual mesh, and no finer one was run.", "Electronic permittivity ε∞, with the ions held: 10.71 along b, and from 9.50 to 10.05 in the plane of a and c, with a mean of 10.09. Well below the gap and above the vibrations, the mean gives a refractive index of 3.176, and the birefringence is 0.191.", "Born charges in e, as means over directions: Y1 +3.89 (principal values +3.06, +3.74 and +4.86), Y2 +3.91 (principal values +2.92, +4.15 and +4.65), Ge −4.40 (principal values −5.39, −4.13 and −3.69), Te1 −2.87 (principal values −3.50, −3.41 and −1.70), Te2 −2.72 (principal values −4.16, −2.28 and −1.72).", "The crystal has no gap in r²SCAN+rVV10, and a separate run found one of 0.17 eV in HSE06. Band gap in HSE06, with spin–orbit coupling: none, or under 0.05 eV, against 0.17 eV without it.", "Where the gap without exact exchange is narrow or closed, as it is here, HSE06's electronic permittivity can be far off.", "The remaining notes are on the crystal's structure and ground state.", "The ground state's bands, in r²SCAN+rVV10, touch or overlap only slightly, and that functional can close a real gap.", "Spin–orbit coupling takes the ground state's density of states at the Fermi level from 0.00 to 0.03 per eV per atom."]}, "run_times": {"this_property": ["HSE06 single point (9 atoms, 30 k-points): 18 s on 16 vCPUs (AMD EPYC).", "HSE06 DFPT permittivity and Born charges with their ground state (9 atoms, 30 k-points): 15 min on 32 vCPUs (AMD EPYC).", "r²SCAN DFPT permittivity and Born charges with their ground state (9 atoms, 30 k-points): 57 s on 16 vCPUs (AMD EPYC).", "r²SCAN DFPT permittivity and Born charges with their ground state (9 atoms, 144 k-points, further k-points of its own for the field's response): 1.8 min on 16 vCPUs (AMD EPYC).", "Together these used 8.7 vCPU-hours."]}}